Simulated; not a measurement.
{"formula": "MgMn3CrO8", "space_group": "Cm", "property": "orbital make-up of the electronic states", "method": {"name": "r²SCAN+U (U = 1.7 eV on Mn and 1 eV on Cr), with Löwdin's projections of the states", "program": "our DFT code", "known_error": "In our tests on eleven compounds of Cr to Ni, VASP's U, which acts on other orbitals than our DFT code's, gave the d states 1 to 9 points more of the valence edge, in one made the lowest empty state another band's, and moved the d states' centre up by up to 0.4 eV and the anion's p down by up to 0.6 in the five where those were compared, while another choice of orbitals often changes a share by 10 to 60% of itself."}, "notes": ["Our DFT code projects the states on free atoms' orbitals, made orthogonal by Löwdin's method, and our own script averages over energy, so counts and shares are approximate.", "A shell's centre is the mean energy of the middle 80% of its filled states, over all its element's atoms, and its marks are the means around their 10% and 90% points. Its count includes its share of the bonds, so a formally empty shell has one too.", "What a shell has below the lowest energy that is counted, as in the 2s bands of N, O and F, is left out, so its count can be short.", "Energies are from the valence-band top, and states are counted down to −12 eV. A shell may have gaps between its marks, so its centre is a mean and needn't be a level. Weight in a distant band can pull a mark far out, and the centre too.", "The U lowers the filled states of the shell that it acts on and raises the empty ones, so these figures depend on its size.", "The shares of the highest filled and the lowest empty state are means over any states that are degenerate with them. Those within 0.3 eV can differ, since a flatter band nearby can outweigh that state.", "The rest of the states lies in shells that aren't named, such as most elements' outer s, or in no orbital, as between the atoms. Most metals' empty p shells aren't projected on, so their neighbours' counts and shares take in part of that weight.", "The remaining notes are on the crystal's structure and ground state.", "In our tests on oxides, the gap in r²SCAN with a U missed measured ones by 0.5 eV on average, and was about as often too wide as too narrow.", "r²SCAN+U can choose the wrong magnetic order, or give one to a crystal that really has none."], "caution": "The crystal's structure or ground state is in some doubt; see the notes after the results.", "structure": {"cell": {"a": 10.148, "b": 5.749, "c": 5.814, "beta": 123.03}, "sites": [["Mg", "2a", 0, 0, 0], ["Mn", "2a", 0.3842, 0, 0.1288], ["Mn", "4b", 0.1314, 0.2557, 0.6225], ["Cr", "2a", 0.3836, 0, 0.6217], ["O", "2a", 0.1268, 0, 0.838], ["O", "2a", 0.1464, 0, 0.4118], ["O", "2a", 0.6156, 0, 0.8245], ["O", "2a", 0.6452, 0, 0.4271], ["O", "4b", 0.3618, 0.2271, 0.8609], ["O", "4b", 0.4125, 0.2239, 0.3963]], "relaxed_in": "r²SCAN+U (U = 1.7 eV on Mn and 1 eV on Cr)", "starting_structure": "a calculated one from the Materials Project"}, "values": {"filled_shells": {"Mn 3d": {"electrons_per_atom": 4.8, "centre_eV": -4.8, "lower_mark_eV": -7.0, "upper_mark_eV": -2.3}, "Cr 3d": {"electrons_per_atom": 4.1, "centre_eV": -2.82, "lower_mark_eV": -6.1, "upper_mark_eV": -1.1}, "O 2p": {"electrons_per_atom": 5.0, "centre_eV": -4.17, "lower_mark_eV": -6.4, "upper_mark_eV": -2.0}}, "shares_within_0.3_eV_of_the_valence_band_top_percent": {"O 2p": 58, "Mn 3d": 31, "Cr 3d": 8, "the rest": 3}, "shares_within_0.3_eV_of_the_conduction_band_bottom_percent": {"Mn 3d": 51, "O 2p": 40, "Cr 3d": 1, "the rest": 8}, "shares_of_the_highest_filled_state_percent": {"O 2p": 61, "Mn 3d": 32, "Cr 3d": 5, "the rest": 3}, "shares_of_the_lowest_empty_state_percent": {"Mn 3d": 53, "O 2p": 36, "Cr 3d": 1, "the rest": 11}}, "ground_state": {"method": "r²SCAN+U", "program": "our DFT code", "energy_above_hull_meV_per_atom": 47, "magnetic_order": "antiferromagnetic"}, "notes_on_the_results": {"notes": ["The remaining notes are on the crystal's structure and ground state.", "Learned potentials relaxed some other structures of this formula and put them higher, and DFT didn't calculate them, so one may still be lower.", "The electrons with a U may settle in several states, and this is the lowest that a search found in this cell."]}, "run_times": {"this_property": ["Our DFT code, r²SCAN+U single point with density of states (26 atoms, 6×6×6 k-mesh, 12×12×12 k-mesh for the density of states, spin-polarised): 8.3 min on 16 vCPUs (AMD EPYC)."]}}